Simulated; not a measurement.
{"formula": "TiVN2", "space_group": "P4/mmm", "property": "thermal expansion", "method": {"name": "the quasi-harmonic approximation to first order (Grüneisen's relation), by finite displacements in r²SCAN", "program": "The DFT code for the forces and stresses, with our own scripts for the phonons and their sums", "known_error": "In our test of r²SCAN on 24 metals, mostly elements, the mean coefficient near 300 K was typically 10% from the measured one, and nine in ten were within 27%, while along an axis r²SCAN and PBEsol differed by up to 7 × 10⁻⁶/K in seven metals, and by 17 in a layered one."}, "notes": ["The phonons are frozen waves at 8 special wavevectors, in supercells of up to 24 atoms, with the crystal pulled and pushed by up to 0.8%.", "The modes and the stiffness are kept as at 0 K, so above 300 K a real crystal's coefficient usually rises further than these do.", "The full quasi-harmonic approximation, which lets the crystal soften as it swells and here, as a simplification, takes each frequency as a straight line in the strain, is no surer than the first order.", "The listed modes are at the volume of 0 K, and their Grüneisen parameters are for pressure from all sides. A single mode's is less sure than a group's, above all at a low frequency.", "In a metal the axes are much less sure than their mean.", "Left out are defects, melting and other changes of phase, and any anharmonicity beyond the modes' shift with strain.", "The spins are held in their order of 0 K at every temperature, so the change of volume as that order is lost, as in Invar, is left out too, as is their heat capacity.", "Heat's excitation of an ion's low-lying d or f levels isn't calculated, so where such levels are unequally filled the axes can be far off.", "In our test of r²SCAN on magnetic metals, the mean coefficient was 1% too high for Fe, 18% too high for Co, 19% too low for Ni (against values from memory), and 2.4 times the measured one for Cr, which is near its Néel point.", "A mean coefficient is over the directions, and at one temperature unless a range is named. The bulk moduli are Reuss's bound. Those at 0 and 300 K are the static lattice's at those temperatures' volumes, so they have only the softening that comes from swelling. The modes are grouped by frequency, and their Grüneisen parameters are weighted by heat capacity. Those, the thermal pressures and any compliances are at the volume of 0 K with zero-point motion, and the mean coefficient is the thermal pressure over three times the modulus there.", "Wavevectors q are in the reciprocal axes of the conventional cell.", "The remaining notes are on the crystal's structure and ground state.", "r²SCAN can give a metal moments that are too large, or that the real one lacks, and can choose the wrong order."], "caution": "The crystal's structure or ground state is in some doubt; see the notes after the results.", "structure": {"cell": {"a": 2.975, "c": 4.195}, "sites": [["Ti", "1a", 0, 0, 0], ["V", "1d", 0.5, 0.5, 0.5], ["N", "1b", 0, 0, 0.5], ["N", "1c", 0.5, 0.5, 0]], "relaxed_in": "r²SCAN", "starting_structure": "an ordered model of a disordered alloy, made by putting other elements into a structure from the Materials Project or the Crystallography Open Database and relaxing it with the learned potential PET-OMat"}, "values": {"mean_linear_expansion_at_300_K_1e-6_per_K": 6.2, "expansion_by_axis_at_300_K_1e-6_per_K": {"a": 4.1, "b": 4.1, "c": 10.3}, "thermal_pressure_by_axis_at_300_K_MPa_per_K": {"a": 4.1, "b": 4.1, "c": 7.1}, "compliances_at_0_K_per_TPa": {"S11 + S12": 1.62, "S13": -0.36, "S33": 1.86}, "mean_linear_expansion_by_temperature_1e-6_per_K": {"100 K": 2.0, "200 K": 4.6, "300 K": 6.2, "400 K": 7.0, "500 K": 7.5, "700 K": 8.0, "1000 K": 8.3, "1300 K": 8.4}, "mean_linear_expansion_from_300_to_1000_K_1e-6_per_K": 7.7, "fully_quasi_harmonic_expansion_at_300_K_1e-6_per_K": 6.4, "mean_gruneisen_parameter_at_300_K": 1.52, "mean_frequency_by_half_of_the_modes_cm-1": {"lower": 217, "upper": 548}, "gruneisen_parameter_by_half_of_the_modes": {"lower": 1.4, "upper": 1.7}, "part_of_mean_expansion_by_half_of_the_modes_1e-6_per_K": {"lower": 3.4, "upper": 2.7}, "thermal_pressure_at_300_K_MPa_per_K": 5.1, "zero_point_swelling_percent_of_volume": 0.71, "volume_at_300_K_Å3_per_atom": 9.37, "density_at_300_K_g_per_cm3": 5.62, "static_bulk_modulus_GPa": 281, "bulk_modulus_at_0_K_GPa": 274, "bulk_modulus_at_300_K_GPa": 271, "heat_capacity_at_constant_pressure_at_300_K_J_per_K_mol_atoms": 19.0, "specific_heat_at_300_K_J_per_g_K": 0.599, "electrons_part_of_heat_capacity_J_per_K_mol_atoms": 0.3, "calculated_wavevectors": [{"at": "q = (1/6, 0, 1/6)", "percent_of_zone": 14.8, "modes_as_cm-1_and_gruneisen_parameter": [[121, 2.0], [124, 2.0], [198, 1.08], [198, 1.25], [240, 1.53], [246, 0.95], [502, 2.1], [521, 1.88], [531, 2.06], [535, 1.94], [543, 1.66], [584, 1.34]]}, {"at": "q = (1/6, 0, 1/2)", "percent_of_zone": 7.4, "modes_as_cm-1_and_gruneisen_parameter": [[178, 1.38], [187, 1.9], [194, 0.92], [207, 1.55], [269, 1.24], [274, 1.79], [507, 1.72], [510, 2.28], [525, 2.19], [528, 1.62], [584, 1.63], [601, 1.21]]}, {"at": "q = (1/3, 1/6, 1/6)", "percent_of_zone": 29.6, "modes_as_cm-1_and_gruneisen_parameter": [[145, 0.7], [183, 1.91], [204, 2.11], [236, 1.13], [255, 1.06], [286, 1.32], [496, 2.23], [515, 2.05], [534, 1.67], [557, 1.5], [569, 1.69], [590, 1.36]]}, {"at": "q = (1/3, 1/6, 1/2)", "percent_of_zone": 14.8, "modes_as_cm-1_and_gruneisen_parameter": [[139, 2.8], [178, 2.99], [199, 0.74], [217, 1.52], [279, 1.12], [301, 0.98], [510, 2.12], [514, 1.72], [530, 1.94], [548, 1.49], [604, 1.22], [606, 1.53]]}, {"at": "q = (1/2, 0, 1/6)", "percent_of_zone": 7.4, "modes_as_cm-1_and_gruneisen_parameter": [[165, 4.5], [187, 1.9], [201, 1.9], [253, 0.96], [256, 0.95], [318, 1.13], [484, 2.28], [545, 1.88], [549, 1.51], [558, 1.46], [594, 1.38], [603, 1.51]]}, {"at": "R", "percent_of_zone": 3.7, "modes_as_cm-1_and_gruneisen_parameter": [[161, 4.4], [163, 2.6], [191, 1.74], [200, 1.7], [274, 0.8], [290, 0.98], [536, 1.88], [542, 1.5], [543, 1.86], [550, 1.48], [596, 1.29], [629, 1.36]]}, {"at": "q = (1/2, 1/3, 1/6)", "percent_of_zone": 14.8, "modes_as_cm-1_and_gruneisen_parameter": [[177, -0.27], [184, -0.31], [219, 0.76], [224, 0.95], [249, 2.05], [301, 1.3], [515, 2.16], [544, 1.75], [545, 1.69], [561, 1.68], [575, 1.61], [577, 1.39]]}, {"at": "q = (1/2, 1/3, 1/2)", "percent_of_zone": 7.4, "modes_as_cm-1_and_gruneisen_parameter": [[197, -0.13], [199, -0.21], [215, 1.71], [249, 2.05], [284, 1.31], [296, 1.38], [538, 1.59], [540, 1.59], [548, 1.86], [548, 1.84], [591, 1.57], [598, 1.25]]}]}, "ground_state": {"method": "r²SCAN", "program": "dft", "energy_above_hull_meV_per_atom": 25, "magnetic_order": "antiferromagnetic"}, "notes_on_the_results": {"notes": ["As a check, a set that samples the zone more coarsely (2 special wavevectors, in supercells of up to 16 atoms) gives a mean coefficient of 6.2 × 10⁻⁶/K and a mean Grüneisen parameter of 1.52. Along an axis the two sets' coefficients differ by up to 2.1 × 10⁻⁶/K. Both sets were chosen from the lattice alone, since none of the learned potentials could guide the choice.", "In the coarser set of wavevectors, the Grüneisen parameters of the groups of modes differ by up to 0.02, and their mean frequencies by up to 3%.", "Modes with a negative Grüneisen parameter cancel under 1% of what the rest adds to the mean coefficient. In the coarser set that share is 0%.", "In DFT the crystal has no imaginary mode at the wavevectors that were calculated for these numbers, at the volume that it has at rest. The electrons are smeared by 0.25 eV, which can hide an instability that comes from states near the Fermi level. But in the learned potential PET-OMat, which relaxes the structure in place of DFT, the crystal has an imaginary mode of 144i cm⁻¹ at rest or under a slight strain. None of the distortions that DFT tried, frozen in with nothing relaxed, lowers its energy noticeably. If it has a very soft mode after all, so few wavevectors miss what that adds.", "A separate calculation of its harmonic spectrum, by frozen waves, found no imaginary mode at its own wavevectors.", "The remaining notes are on the crystal's structure and ground state.", "In its magnetic order, a distortion strains the crystal by up to 0.3%, which is averaged out in the structure that is given."]}, "run_times": {"this_property": ["The learned potential PET-OMat, relaxation, and quasi-harmonic phonons in supercells (4-atom unit cell): 99 s on 4 vCPUs (AMD EPYC).", "The learned potential PET-OMat, search for soft phonons and shears in small supercells, with nothing relaxed (8-atom unit cell, 34 irreducible q-points): 71 s on 4 vCPUs (AMD EPYC).", "The learned potential PET-MAD, search for soft phonons and shears in small supercells, with nothing relaxed (8-atom unit cell, 34 irreducible q-points): 75 s on 4 vCPUs (AMD EPYC).", "r²SCAN single point, 148 runs (spin-polarised): from 12 s (8 atoms, 1,152 k-points) to 90 s (24 atoms, 144 k-points) on 16 vCPUs (AMD EPYC), summing to 1.8 h.", "Together these used 28 vCPU-hours."]}}